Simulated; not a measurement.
{"formula": "Ba5SrLa2Fe4O15", "space_group": "Cc", "property": "band gap", "method": {"name": "HSE06, without phonons or spin–orbit coupling", "program": "dft", "known_error": "In our tests on 44 magnetic insulators of 3d metals, HSE06 missed the measured gap, mostly an edge of absorption, by 0.7 eV on average, and was usually too wide."}, "notes": ["The least direct gap is taken within one spin.", "Excitations within a partly filled d shell can absorb light far below this gap.", "Coordinates of k are in the reciprocal axes of the conventional cell.", "The remaining notes are on the crystal's structure and ground state.", "r²SCAN+U can choose the wrong magnetic order, or give one to a crystal that really has none."], "caution": "The crystal's structure or ground state is in some doubt; see the notes after the results.", "values": {"band_gap_eV": 3.89, "gap_type": "between opposite spins", "valence_top_at": "Γ", "conduction_bottom_at": "zone-boundary point k = (0, 1, 0)", "least_direct_gap_eV": 3.96, "least_direct_gap_at": "zone-boundary point k = (0, 1, 0)", "sizes_of_the_largest_moments_within_atomic_spheres_μB": {"Fe": 3.91, "O": 0.2}}, "structure": {"cell": {"a": 11.837, "b": 20.487, "c": 7.054, "beta": 90.23}, "sites": [["Ba", "4a", 0, -0.0003, 0], ["Ba", "4a", 0.0066, 0.175, 0.1577], ["Ba", "4a", 0.0013, 0.3317, 0.4718], ["Ba", "4a", 0.2381, 0.4131, 0.1638], ["Ba", "4a", 0.2568, 0.0914, 0.6551], ["Sr", "4a", 0.2854, 0.2411, 0.3252], ["La", "4a", 0.2207, 0.2635, 0.8238], ["La", "4a", 0.4947, 0.0215, 0.3269], ["Fe", "4a", 0.2313, 0.4143, 0.6601], ["Fe", "4a", 0.2654, 0.0916, 0.1546], ["Fe", "4a", 0.4986, 0.1672, 0.5142], ["Fe", "4a", 0.5022, 0.3212, 0.1586], ["O", "4a", 0.0032, 0.251, 0.8314], ["O", "4a", 0.1231, 0.2938, 0.1554], ["O", "4a", 0.126, 0.3776, 0.836], ["O", "4a", 0.1324, 0.2019, 0.527], ["O", "4a", 0.1269, 0.4654, 0.5225], ["O", "4a", 0.136, 0.0591, 0.2661], ["O", "4a", 0.2368, 0.1662, 0.0089], ["O", "4a", 0.2766, 0.3399, 0.53], ["O", "4a", 0.3437, 0.4648, 0.7671], ["O", "4a", 0.3534, 0.0302, 0.0221], ["O", "4a", 0.3714, 0.309, 0.0111], ["O", "4a", 0.3755, 0.1233, 0.3309], ["O", "4a", 0.3785, 0.2077, 0.6652], ["O", "4a", 0.5148, 0.4027, 0.2694], ["O", "4a", 0.4973, 0.0832, 0.6599]], "relaxed_in": "r²SCAN+U (U = 2.5 eV on Fe)", "starting_structure": "a calculated one from the Materials Project"}, "ground_state": {"method": "r²SCAN+U", "program": "dft", "energy_above_hull_meV_per_atom": 0, "band_gap_eV": 2.85, "magnetic_order": "ferrimagnetic", "kind_of_order_is_decided_in_this_method": false}, "notes_on_the_results": {"notes": ["The valence top is in the majority spin, and the conduction bottom in the other.", "The remaining notes are on the crystal's structure and ground state.", "The magnetic order is undecided, since the lowest states are too close to rank with confidence.", "The gap depends on the order: in r²SCAN+U and on the same k-points, another state, with opposed spins and no net moment, has a gap that is 0.14 eV wider."]}, "run_times": {"this_property": ["HSE06 single point with band energies (54 atoms, 9 k-points, bands at 5 k-points, spin-polarised): 2.1 min on 32 vCPUs (AMD EPYC)."]}}